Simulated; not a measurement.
{"formula": "BaRh5P2", "space_group": "Immm", "property": "optical response and colour of a metal", "method": {"name": "r²SCAN", "program": "dft", "known_error": "In our tests on 21 metals, its reflectance near 633 nm missed the measured one by 4 percentage points in the median, but by 19 to 28 in copper, TiN and AuAl₂, and in an earlier test by 38 in VN."}, "notes": ["The spectrum is that of independent particles, without local fields or spin–orbit coupling. The free electrons' damping isn't calculated, but taken as 0.1 eV. The transitions between bands are smeared by 0.1 eV, and their lifetimes, which would smooth peaks and dips, are left out.", "A reflectance is a flat surface's at normal incidence, and the colour is that of its mirror reflection in daylight. They and ε are means over polarisations. The film is free-standing and has that mean ε, and the sunlight is AM1.5G. The sphere is far smaller than the wavelength, and a value for a range is a mean over photon energy.", "The lowest plasmon is taken as the first energy at which ε₁ rises through zero with an ε₂ under 2, or under 5 if that zero is sharp. The strongest peak of energy loss can lie far higher. Over 8 eV ε₁ often grazes zero, so the plasmon can be many eV wide, and another zero could have counted. Its energy hasn't been tested against measurement."], "values": {"unscreened_plasma_energy_of_free_electrons_eV": 3.55, "least_unscreened_plasma_energy_over_polarisations_eV": 3.11, "polarisation_of_plasmon_and_onset": "along a", "lowest_plasmon_eV": 16.79, "interband_onset_eV": null, "reflectance_percent": {"450 nm": 53, "550 nm": 56, "633 nm": 56, "650 nm": 57}, "permittivity_at_633_nm": {"ε1": -1.3, "ε2": 22}, "interband_ε2": {"0.5 eV": 33, "0.75 eV": 42, "1 eV": 45, "1.25 eV": 36, "1.5 eV": 31, "2 eV": 22, "3 eV": 14, "5 eV": 5.7}, "plasmonic_quality_−ε1/ε2_at_633_nm": 0.06, "colour_CIELAB": {"L*": 79, "a*": 0, "b*": 3, "C*": 3}, "sunlight_absorbed_by_an_opaque_piece_percent": 41, "daylight_through_a_10_nm_film_percent": 22, "width_of_hyperbolic_range_eV": 0.0, "absorption_of_a_small_sphere_in_water_um2_per_um3": {"400 to 700 nm": 15, "700 to 1350 nm": 4.2}, "mean_interband_ε2_from_800_to_2500_nm": 38}, "structure": {"cell": {"a": 3.897, "b": 6.769, "c": 9.943}, "sites": [["Ba", "2a", 0, 0, 0], ["Rh", "2d", 0.5, 0, 0.5], ["Rh", "8l", 0, 0.1961, 0.34], ["P", "4j", 0.5, 0, 0.2721]], "relaxed_in": "r²SCAN", "starting_structure": "a calculated one from the Alexandria database"}, "ground_state": {"method": "r²SCAN", "program": "dft", "energy_above_hull_meV_per_atom": 15, "magnetic_order": "none"}, "notes_on_the_results": {"notes": ["The free electrons' plasma energy is 3.55 eV (3.9 along a, 3.5 along b and 3.1 along c). The plasmon is given for light polarised along a, where the crystal conducts best. That polarisation's ε₁ first rises through zero at 0.76 eV, but with an ε₂ of 33 that is too damped to count as a plasmon. The lowest zero that is sharp, or has little loss, is the plasmon at 16.79 eV.", "Up to 8 eV, the mean ε₂ of the transitions between bands has a local peak of 45 at 0.9 eV. For light polarised along a, the ε₂ of the transitions between bands is already over 1 at 0.3 eV, the lowest energy that is looked at, so no onset is given. A clear window, in which it stays under 1 just above the plasmon, is looked for only where the plasmon lies under 5 eV.", "At 633 nm, depending on the polarisation, it reflects 58% along a, 54% along b and 57% along c, a contrast of 5 points by the unrounded values.", "The absorption of a small sphere of it in water has no strong, clear peak between 0.5 and 5 eV, but rises to 71 μm² per μm³ by 5 eV. The sphere's plasmon needs ε₁ near −3.5 and a small ε₂.", "From 4.39 eV to 5.99 eV, ε₁ is negative for one polarisation and positive for another, and that is the widest of several such stretches. But to count as hyperbolic it has to be larger in size than ε₂ in both, and no such range is 0.05 eV wide. Within that stretch it comes nearest at 5.60 eV, where ε is −1.3 + 4.9i along a, 0.91 + 6.4i along b and 2.3 + 4.2i along c."]}, "run_times": {"this_property": ["r²SCAN single point with independent-particle optics (8 atoms, 540 k-points, 270-point k-mesh for the optics, 124 bands, k·p interpolation between the k-points): 72 s on 4 vCPUs (AMD EPYC)."]}}